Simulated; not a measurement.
{"film": "amorphous Zn₂SiO₄", "guest": "V", "method": "Plane-wave PAW DFT in our DFT code, at Γ, in fixed periodic cells with one added atom of the guest. Many starts were proposed by a learned potential, and r²SCAN found every structure here, with a cutoff of 330 eV, coarse grids and a held total spin. Energies are single points at those structures, with a free spin and the program's search for lower electronic states, in r²SCAN, r²SCAN+rVV10 and PBEsol at 570 eV, and in HSE06 and DD-PBE0 at 510 eV. (The cutoffs are smooth, and the program's warnings quote their upper ends, 10% higher.) Another method may prefer another site, spin or path than r²SCAN's. DD-PBE0 is PBE0 with 1/ε∞ of exact exchange, here 0.32. A full shell with a wide gap was tested for a magnetic state only in r²SCAN. There is no spin–orbit coupling, and no thermal or zero-point term. A cell's highest filled and lowest empty Kohn–Sham levels are given where they lie at the guest, shifted for its images, which can put them outside the gap.", "cells": "The film is modelled by 5 periodic cells, with no surface, which were chosen from 8 for a low energy and a wide gap. They were quenched from the melt, with springs to keep hot anions from pairing: 5 by the learned potential NEP89, under 1 GPa, at a median of about 8 K/ps. The learned potential PET-MAD-S 1.6 then annealed each briefly and kept whichever of 320 or more local disturbances lowered it, and r²SCAN+rVV10 relaxed it to zero stress. This record uses 2 of them.", "check_against_measurements": "We found no measured energy of solution or charge level to check these against. Ten ions' bonds in silica, two silicate glasses and As₂Se₃ were a mean of 3.7% from those in X-ray absorption, and mostly too long, which missed our mark of 3%. The measured ions have compensating charges nearby, which these lack, and six are in a glass of another composition.", "known_errors": "Cells scatter by a median 0.14 eV, and in 10 trials another seed's first search moved the stablest energy by a mean of 0.15 eV (each about 6% of a typical one), and at worst by 0.65 eV. In cells four times as large, 9 energies at charge +1 moved by a mean of 0.02 eV (about 1%), 16 at +2 by 0.10 eV (2%), and 10 at higher charges by 0.25 eV (5%), and at worst by 0.53 eV. About a tenth of charged sites have a potential that is centred away from the guest, and can be further off. VASP's r²SCAN, at the same structures, differed from 21 energies of solution by a mean of 0.04 eV (1.5%). A search twice as hard found a site over 0.1 eV lower for 16 of 81 charges, and ended that much higher for 3. Real films have rarer and deeper sites, and other defects, than a few small cells do, and their density may differ.", "film_alone": {"atoms_in_a_cell": {"O": 64, "Si": 16, "Zn": 32}, "density_g_per_cm3": 4.56, "r²SCAN_permittivity_at_Γ_as_a_median_of_three_cells": {"static": 9.92, "optical": 3.15}, "gap_at_Γ_eV": {"r²SCAN": 2.85, "r²SCAN+rVV10": 2.79, "PBEsol": 2.27, "HSE06": 4.15, "DD-PBE0": 5.62}}, "definitions": "An energy of solution is that of moving one atom from its own crystal (bcc V, relaxed in each semilocal method on a dense mesh), or from the vacuum, to the lowest site found in a cell. Any electrons go to or from the middle of that method's gap. A real contact sets another Fermi level, and each eV higher adds the charge × 1 eV, so a negative energy needn't mean that the metal dissolves. A charge is the whole cell's, and needn't be the guest's oxidation state. Its images are corrected by Kumagai and Oba's scheme. Charges from 0 to +4 were tried. A learned potential relaxed over 100 starts in a cell, in its voids and its bonds, and at each charge r²SCAN relaxed the lowest few and some others. In cell 1 r²SCAN also started from low sites found there for Ni, Fe and Ga. In cell 2 r²SCAN also started from low sites found there for Pt, Ir and Au. The guest replaces no atom, so a slow reaction with the film could end lower. A charge has values only if r²SCAN leaves no loose electron, hole or spin in the film in at least half of the cells, though the film's own bonds may take up or give a pair of electrons. A level under 0 or over the gap lies in a band. Two of the film's atoms count as bonded up to 0.33 Å over their covalent radii's sum, unless both are Si, Ge, B or P and they share two or more N, O or C neighbours. A bond is listed as broken or made only if their distance also changes by over 0.5 Å, and a metal's contacts with metals, Si or Ge aren't listed.", "references'_moments_μB": {"the_free_atom": 5.0}, "methods_agree_on": {"the_sign_from_its_crystal": true, "the_sign_from_the_free_atom": true}, "doubts": ["The cells are too small for a higher charge, which may be stabler.", "Some of these results are doubtful; see the notes after them."], "notes_on_the_results": {"doubts": ["At charge 0 in cell 1, the program questions the state or energy in HSE06 and DD-PBE0 (changed_orbitals).", "At charge 0 in cell 2, in r²SCAN, r²SCAN+rVV10, PBEsol, HSE06 and DD-PBE0, an electron lies in the film, away from the guest.", "At charge 0 in cell 2, the program questions the state or energy in HSE06 and DD-PBE0 (gap_may_close).", "At charge 0, the cells' sites rank quite differently in DD-PBE0 than in r²SCAN, so the mean there is probably too high, and its levels unsure.", "At charge +1 in cell 2, in r²SCAN, r²SCAN+rVV10, PBEsol, HSE06 and DD-PBE0, an electron lies in the film, away from the guest.", "At charge +1 in cell 2, the state in r²SCAN, r²SCAN+rVV10 and PBEsol has a moment of about 3 μB, but the structure was found with 2.", "At charge +1 in cell 2, the state in HSE06 and DD-PBE0 has a moment of about 4 μB, but the structure was found with 2.", "At charge +1 in cell 2, the program questions the state or energy in PBEsol, HSE06 and DD-PBE0 (changed_orbitals).", "At charge +1 in cell 2, the program questions the state or energy in HSE06 and DD-PBE0 (gap_may_close).", "At charge +2 in cell 1, in r²SCAN, r²SCAN+rVV10, PBEsol, HSE06 and DD-PBE0, an electron lies in the film, away from the guest.", "At charge +2 in cell 1, the program questions the state or energy in HSE06 and DD-PBE0 (gap_may_close).", "At charge +2 in cell 2, the program questions the state or energy in HSE06 and DD-PBE0 (changed_orbitals).", "At charge +2, the cells' sites rank quite differently in PBEsol than in r²SCAN, so the mean there is probably too high, and its levels unsure."]}, "run_times": ["the guest's starting places, by geometry alone, 2 runs: 8 s each on 4 vCPUs (AMD EPYC 9755).", "relaxations with a learned potential, and not DFT, 20 runs (113 atoms): 5 to 19 s each on one shared H100.", "relaxations at each charge, in r²SCAN at the searches' cutoff, in our DFT code, 2 runs (113 atoms): 199 to 289 s each on one H100.", "relaxations at each charge, in r²SCAN at the searches' cutoff, in our DFT code, 12 runs (113 atoms): 484 to 1,757 s each on 4 vCPUs (AMD EPYC 9755).", "single points in r²SCAN, then r²SCAN+rVV10, then PBEsol, with the search for lower states, in our DFT code, 12 runs (112 to 113 atoms): 65 to 572 s each on 8 vCPUs (AMD EPYC, AMD EPYC 9755).", "single points in HSE06, then DD-PBE0, with the search for lower states, in our DFT code, 2 runs (112 atoms): 13 to 15 s each on one H200.", "relaxations of the film with the guest taken out, in r²SCAN at the searches' cutoff, in our DFT code, 7 runs (112 atoms): 237 to 1,333 s each on 4 vCPUs (AMD EPYC 9755).", "single points in r²SCAN, with the search for lower states, in our DFT code, 6 runs (112 atoms): 116 to 269 s each on 8 vCPUs (AMD EPYC 9755).", "single points in HSE06, then DD-PBE0, with the search for lower states, in our DFT code, 10 runs (113 atoms): 28 to 70 s each on one H100.", "the free atom in r²SCAN, in our DFT code (1 atoms): 92 s on 8 vCPUs (AMD EPYC).", "the free atom in r²SCAN+rVV10, in our DFT code (1 atoms): 97 s on 8 vCPUs (AMD EPYC).", "the free atom in PBEsol, in our DFT code (1 atoms): 85 s on 8 vCPUs (AMD EPYC).", "the free atom in HSE06, in our DFT code (1 atoms): 114 s on 8 vCPUs (AMD EPYC).", "the free atom in DD-PBE0, in our DFT code (1 atoms): 462 s on 8 vCPUs (AMD EPYC 9755).", "the guest's own crystal, relaxed in r²SCAN, in our DFT code (1 atoms): 15 s on 8 vCPUs (AMD EPYC).", "the guest's own crystal, relaxed in r²SCAN+rVV10, in our DFT code (1 atoms): 14 s on 8 vCPUs (AMD EPYC).", "the guest's own crystal, relaxed in PBEsol, in our DFT code (1 atoms): 9 s on 8 vCPUs (AMD EPYC)."]}